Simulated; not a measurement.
{"material": "amorphous As₃₅Se₄₅S₂₀", "family": "selector and phase-change alloys", "design": {"base": "Se", "second": "As", "second_percent": 35, "third": "S", "third_percent": 20, "fourth": null, "fourth_percent": 0}, "nominal_atomic_percent": {"As": 35.0, "S": 20.0, "Se": 45.0}, "method": "One cell of this glass, which learned potentials quenched from the melt and DFT then relaxed. One cell's values scatter about the glass's. The melts were cooled under a load, which was chosen to bring six trial glasses near their measured densities. So fast a quench leaves more disorder than a real glass has, and the composition may really crystallise or unmix. VASP then calculated the cells in r²SCAN+rVV10 at one k-point, without spin. A cell counts as relaxed if no force is over 0.15 eV/Å. A learned potential proposes how the ions follow a strain or a field, and directions in which it slides are pinned. That can leave one cell's modulus a fifth too high. The moduli are Voigt's averages, an upper bound. Neighbours are counted within 0.4 Å of the sum of their covalent radii but not across four-membered rings, and their means are over the atoms. The mean bond length averages each kind of bond's median. The formation energy is from the elements' crystals and molecules, whose runs had their own cutoff and k-meshes, with no correction. The electrons' responses are plain r²SCAN's. The spectrum is of independent electrons on a finer mesh, with the empty bands raised by HSE06's shift. Tauc's line is fitted where α is 100,000 to 400,000 per cm. The index is at 1550 nm, from that spectrum alone. The index leaves out the defects' absorption, below the Tauc gap or under 0.25 eV in r²SCAN. A nearly gapless cell's index can be a fifth from the others'.", "check_against_measurements": {"summary": "Against measurements on chalcogenide films and glasses, this method's mean error, and its root-mean-square error in a change, were: density 3% low and 4% (32 cases, and 1 with no value); Young's modulus 14% low and 20% (32 cases); index 7% high and 11% (18 cases); dielectric constant κ 4% high and 24% (8 cases, and 2 with no value); Tauc gap 22% low and 29% (27 cases). Over amorphous materials of all sorts, they were 1% high and 2% for 50 bond lengths, and 1% high and 13% for 53 coordination numbers. Between like materials the Tauc gap did no better than predicting no change. There were too few cases to judge dielectric constant κ. No formation energy or thermal conductivity was compared.", "properties": {"density": {"bar": "met", "least_change_taken_as_resolved": "10%"}, "Young's modulus": {"bar": "missed, with an error in a change of 20%, against a bar of 13% and 44% for predicting no change", "least_change_taken_as_resolved": "22%"}, "refractive index": {"bar": "missed, with an error in a change of 11%, against a bar of 3.5% and 22% for predicting no change", "least_change_taken_as_resolved": "13%"}, "mean bond length": {"bar": "missed, with an error in a change of 2.7% among films, against a bar of 2% and 22% for predicting no change", "least_change_taken_as_resolved": "4%"}, "mean coordination number": {"bar": "missed, with an error in a change of 13% (15% among films), against a bar of 10% and 69% for predicting no change", "least_change_taken_as_resolved": "17%"}}, "failed": {"Tauc gap, between like materials": "an error in a change of 29%, against a bar of 9% and 24% for predicting no change"}}, "atoms_in_the_cell": {"As": 36, "S": 20, "Se": 46}, "density_g_per_cm3": 4.032, "youngs_modulus_gpa": 15.254, "mean_coordination": 2.353, "mean_bond_length_angstrom": 2.374, "formation_energy_ev_per_atom": -0.017, "bulk_modulus_gpa": 12.271, "shear_modulus_gpa": 5.899, "failures": [], "structure_from_the_learned_potential": {"cubic_cell_side_angstrom": 14.204, "positions_angstrom": {"As": [[2.989, 12.407, 0.564], [14.027, 3.237, 11.824], [8.318, 9.675, 1.133], [1.254, 11.434, 6.995], [1.947, 8.729, 4.548], [9.157, 6.488, 2.516], [5.792, 1.303, 6.551], [11.335, 0.778, 8.151], [0.821, 13.939, 4.684], [0.345, 8.717, 2.545], [2.66, 7.709, 11.418], [3.016, 0.598, 12.563], [10.815, 1.146, 0.69], [3.777, 9.373, 1.751], [13.012, 2.994, 3.232], [5.781, 5.287, 2.164], [4.292, 2.738, 0.798], [1.638, 10.868, 10.218], [6.581, 10.961, 5.921], [9.219, 9.743, 10.59], [3.09, 4.437, 10.044], [10.763, 7.687, 6.41], [11.656, 12.207, 13.376], [9.825, 6.544, 11.122], [12.958, 9.139, 12.307], [1.324, 5.5, 14.041], [5.932, 4.855, 7.392], [4.888, 9.242, 8.046], [9.875, 3.823, 4.893], [12.379, 10.283, 5.175], [1.559, 3.208, 4.885], [10.029, 13.197, 5.435], [13.543, 0.062, 10.636], [2.745, 6.606, 7.249], [4.743, 13.087, 3.862], [6.943, 11.816, 8.856]], "S": [[4.217, 6.39, 10.38], [5.916, 10.135, 9.921], [4.43, 11.074, 6.787], [0.048, 11.684, 8.864], [6.434, 10.002, 14.05], [5.125, 8.472, 0.142], [0.998, 6.26, 11.899], [5.022, 3.263, 2.873], [4.686, 14.104, 9.899], [1.18, 3.28, 13.628], [7.693, 0.323, 7.49], [10.832, 0.672, 4.059], [12.886, 1.403, 12.37], [7.925, 0.928, 9.386], [13.648, 2.494, 5.367], [6.861, 3.261, 6.088], [11.564, 4.684, 3.671], [1.631, 4.996, 8.378], [12.032, 5.934, 7.135], [9.087, 11.178, 8.845]], "Se": [[9.261, 1.167, 2.57], [12.132, 13.228, 6.539], [11.934, 13.33, 1.292], [8.668, 5.905, 4.837], [6.042, 11.042, 3.575], [0.041, 11.115, 2.409], [12.204, 4.697, 12.753], [7.917, 6.954, 12.547], [1.309, 8.532, 9.573], [1.85, 1.005, 10.556], [1.392, 14.12, 0.064], [12.065, 10.066, 0.194], [9.343, 0.365, 13.118], [7.469, 8.175, 2.81], [11.049, 13.761, 10.101], [4.952, 3.313, 8.989], [9.243, 12.223, 13.404], [13.496, 1.6, 8.771], [6.623, 0.286, 4.523], [3.884, 12.534, 12.526], [1.879, 11.951, 3.663], [10.62, 4.258, 7.215], [0.725, 4.456, 2.97], [9.397, 4.253, 10.399], [3.873, 7.712, 3.506], [10.208, 11.072, 4.354], [11.602, 10.304, 10.674], [9.502, 8.124, 13.889], [4.939, 13.599, 1.522], [0.943, 6.834, 5.667], [11.838, 8.105, 4.227], [8.0, 4.645, 1.478], [2.345, 1.28, 3.614], [9.029, 3.467, 12.566], [4.655, 5.007, 0.035], [1.812, 8.521, 0.665], [6.697, 8.635, 6.528], [9.073, 7.72, 9.19], [12.096, 9.426, 7.412], [4.165, 5.253, 5.812], [6.319, 1.654, 14.044], [0.45, 10.882, 12.332], [13.154, 5.776, 0.414], [6.733, 2.881, 12.125], [6.633, 13.668, 10.618], [2.001, 13.702, 6.741]]}}, "structure_relaxed_by_dft": {"cubic_cell_side_angstrom": 14.213, "positions_angstrom": {"As": [[3.017, 12.439, 0.592], [13.984, 3.381, 11.96], [8.647, 9.528, 0.54], [0.841, 11.286, 6.802], [2.506, 8.847, 4.317], [9.279, 6.515, 2.407], [5.914, 1.133, 6.697], [11.182, 0.831, 8.348], [0.778, 14.153, 4.302], [0.747, 8.856, 2.445], [2.655, 7.797, 11.426], [3.11, 0.581, 12.492], [10.842, 1.272, 0.697], [4.353, 9.078, 1.482], [12.873, 3.069, 3.23], [6.01, 5.242, 1.965], [4.51, 2.596, 0.821], [1.392, 10.784, 10.271], [6.149, 11.016, 6.172], [8.954, 9.436, 10.484], [2.813, 4.561, 10.042], [10.774, 7.727, 6.205], [11.358, 12.24, 13.624], [10.365, 6.434, 10.601], [12.673, 9.097, 12.515], [1.406, 5.646, 14.142], [5.696, 4.716, 7.532], [4.613, 9.235, 8.327], [9.67, 3.873, 4.784], [12.499, 10.451, 5.441], [1.258, 3.363, 5.293], [9.908, 13.226, 5.273], [13.645, 0.189, 10.67], [2.939, 6.594, 7.128], [4.788, 13.245, 3.85], [6.767, 11.814, 9.077]], "S": [[4.133, 6.378, 10.45], [5.711, 10.135, 10.148], [4.03, 11.072, 7.102], [14.042, 11.564, 8.787], [6.725, 9.525, 13.483], [5.499, 7.995, 14.024], [0.939, 6.464, 12.046], [5.467, 3.205, 2.792], [4.676, 14.179, 10.024], [1.244, 3.438, 13.675], [7.774, 0.103, 7.629], [10.625, 0.832, 4.044], [12.994, 1.447, 12.479], [7.936, 0.885, 9.474], [13.422, 2.331, 5.343], [6.999, 3.145, 6.603], [11.444, 4.792, 3.749], [1.505, 5.296, 8.317], [11.921, 5.903, 6.977], [8.87, 11.059, 8.884]], "Se": [[9.145, 1.237, 2.448], [11.916, 13.411, 6.547], [12.052, 13.52, 1.341], [8.264, 5.845, 4.525], [5.756, 11.009, 3.811], [0.129, 11.179, 2.632], [12.206, 4.865, 12.991], [8.65, 6.647, 12.286], [1.225, 8.478, 9.563], [1.88, 1.15, 10.536], [1.453, 14.142, 0.043], [12.074, 10.122, 0.452], [9.532, 0.329, 13.086], [7.809, 8.458, 2.504], [11.131, 13.612, 10.145], [4.545, 3.208, 9.036], [8.977, 12.392, 13.982], [13.351, 1.788, 8.876], [6.713, 0.33, 4.568], [3.875, 12.464, 12.547], [2.067, 12.153, 3.732], [10.281, 4.469, 7.153], [0.63, 4.475, 3.216], [10.036, 3.947, 10.328], [4.07, 7.388, 3.193], [10.513, 11.192, 4.206], [11.284, 10.198, 10.862], [10.058, 7.702, 13.839], [5.084, 13.594, 1.503], [1.197, 7.254, 5.6], [12.313, 8.293, 4.344], [8.187, 4.89, 1.011], [2.627, 1.471, 4.472], [9.328, 3.374, 12.458], [4.749, 4.829, 14.138], [2.142, 8.907, 0.497], [6.334, 8.666, 6.668], [9.012, 7.533, 8.918], [11.76, 9.497, 7.515], [4.096, 4.976, 5.723], [6.458, 1.558, 13.855], [0.114, 10.903, 12.298], [13.265, 5.812, 0.652], [6.971, 2.908, 12.024], [6.603, 13.724, 10.801], [0.754, 13.603, 6.694]]}}, "run_times": ["melt and quench on a learned NEP in LAMMPS, and an anneal on PET-MAD-S 1.6, 6 runs (98 to 102 atoms): 1,254 to 1,806 s each on 4 vCPUs (AMD EPYC).", "r²SCAN+rVV10 relaxation in VASP, 6 runs (98 to 102 atoms): 497 to 2,151 s each on 16 vCPUs (AMD EPYC).", "r²SCAN response to a field in VASP, 4 runs (98 to 102 atoms): 1,956 to 2,791 s each on 16 vCPUs (AMD EPYC).", "r²SCAN+rVV10 force constants in VASP, 4 runs (98 to 102 atoms): 728 to 1,399 s each on 16 vCPUs (AMD EPYC).", "r²SCAN+rVV10 elastic constants in VASP, 6 runs (98 to 102 atoms): 788 to 1,705 s each on 16 vCPUs (AMD EPYC, Intel Xeon).", "HSE06 levels in VASP, 4 runs (98 to 102 atoms): 197 to 268 s each on 16 vCPUs (AMD EPYC).", "r²SCAN optical spectrum in VASP, 4 runs (98 to 102 atoms): 378 to 904 s each on 16 vCPUs (AMD EPYC, Intel Xeon)."]}